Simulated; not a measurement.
{"formula": "YCu12", "space_group": "I4/mmm", "property": "orbital make-up of the electronic states", "method": {"name": "r²SCAN, with Löwdin's projections of the states", "program": "our DFT code", "known_error": "In our tests on 61 crystals, our DFT code and VASP agreed within 0.05 eV on a centre and 1 point on a share nine times in ten, but another choice of orbitals often changes a share by 10 to 60% of itself, and typically moves a centre by 0.1 eV, or by 0.3 for an early metal's d and 0.7 for a metal's p."}, "notes": ["Our DFT code projects the states on free atoms' orbitals, made orthogonal by Löwdin's method, and our own script averages over energy, so counts and shares are approximate.", "A shell's centre is the mean energy of the middle 80% of its filled states, over all its element's atoms, and its marks are the means around their 10% and 90% points. Its count includes its share of the bonds, so a formally empty shell has one too.", "Energies are from the Fermi level, and states are counted down to −12 eV, or −17 for Y 4d. A shell may have gaps between its marks, so its centre is a mean and needn't be a level. Weight in a distant band can pull a mark far out, and the centre too.", "Densities of states are of both spins, and are converged to about 5%, except beside narrow peaks and in dips. Those at the Fermi level are averaged over about 0.1 eV, so beside a steep edge they take in its tail.", "The d shell of Y is wide enough to take in part of the neighbours' states, so its weight in the filled states and at the Fermi level can be too high."], "caution": "Some of these results are doubtful; see the notes after them.", "values": {"filled_shells": {"Y 4d": {"electrons_per_atom": 2.3, "centre_eV": -2.99, "lower_mark_eV": -5.8, "upper_mark_eV": -0.3}, "Cu 3d": {"electrons_per_atom": 9.8, "centre_eV": -3.11, "lower_mark_eV": -4.6, "upper_mark_eV": -1.9}}, "states_at_the_fermi_level_per_eV_per_atom": 0.36, "mean_states_per_eV_per_atom_in_ranges_from_the_fermi_level": {"−1.5 to 0 eV": 0.36, "−0.3 to 0 eV": 0.34, "0 to 0.3 eV": 0.32, "0 to 1.5 eV": 0.39}, "shares_at_the_fermi_level_percent": {"Cu 3d": 26, "Y 4d": 18, "the rest": 56}, "states_at_the_fermi_level_per_eV_per_atom_of_its_element": {"Y 4d": 0.81, "Cu 3d": 0.1}}, "structure": {"cell": {"a": 8.376, "c": 4.783}, "sites": [["Y", "2a", 0, 0, 0], ["Cu", "8f", 0.25, 0.25, 0.25], ["Cu", "8i", 0.3558, 0, 0], ["Cu", "8j", 0.2761, 0.5, 0]], "relaxed_in": "r²SCAN", "starting_structure": "a calculated one, made by putting other elements into a structure from the Materials Project or the Crystallography Open Database and relaxing it with the learned potential PET-OMat"}, "ground_state": {"method": "r²SCAN", "program": "our DFT code", "energy_above_hull_meV_per_atom": 15, "magnetic_order": "none"}, "notes_on_the_results": {"notes": ["Within 1.5 eV of the Fermi level the density of states, per eV and atom and averaged over about 0.1 eV, is highest (0.51) at the lower end of that range. Within 1.5 eV of the Fermi level it is lowest (0.31) at +0.20 eV.", "The rest of the states lies in shells that aren't named, such as most elements' outer s, or in no orbital, as between the atoms. At the Fermi level it is so large that the named shells are a poor description. Most metals' empty p shells aren't projected on, so their neighbours' counts and shares take in part of that weight."]}, "run_times": {"this_property": ["Our DFT code, r²SCAN single point with density of states (13 atoms, 9×9×9 k-mesh, 16×16×16 k-mesh for the density of states): 36 s on 16 vCPUs (AMD EPYC)."]}}